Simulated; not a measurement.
{"formula": "GeTe", "space_group": "R3m", "property": "point defect", "of": {"defect": "Er on Ge's site"}, "method": {"name": "DD-RSH-CAM supercell at one k-point, with the atoms relaxed from where r²SCAN+rVV10 left them after a search in PBEsol, and corrected for its size, with r²SCAN+rVV10's changes of energy in a larger supercell of 100 atoms, with the 4f electrons of Er held in the core, as many as Er³⁺ has", "program": "VASP 6.6.1, with our DFT code for the band gap and the permittivities, and pydefect 0.10.1 for the correction", "known_error": "This sort of defect wasn't checked systematically, but donors' levels deeper than 0.1 eV were 0.4 eV from measured ones on average, and anion vacancies' 0.2 eV; any level at which the 4f shell of Er gains or loses an electron is missing, and so is any charge that needs one; those tests had no larger supercell and no relaxation in the hybrid. This method failed a later check on impurities in Ge, which was that check's only host with a gap under 1 eV. It missed 3 of 7 measured levels, and we allowed at most a fifth. With each missed one put at a band edge, it was off by 30% of the gap on average, and a guess of mid-gap by 38%. That leaves out 23 more, which it hadn't settled or hadn't been run for."}, "notes": ["Charges from +1 to −1 were calculated, in a supercell of 50 atoms whose images lie 10.8 Å apart. There, at one mean-value k-point, away from Γ, VASP relaxed twelve defect structures with PBEsol, and then, with r²SCAN+rVV10, the best at each charge that the defect held. A relaxation stops, often at its first step in the second functional, once it is predicted to gain under 4 meV more in the first or 8 meV in the second, and that gain is counted. One that runs out of steps may have up to 50 meV left. The size correction (after Kumagai and Oba) uses a static permittivity of 39 to 104 by axis.", "Only the nearest neighbours are listed, so longer bonds may be left out.", "A shallow level's depth isn't the hybrid's own, since the model takes its mass and permittivity from the study in r²SCAN.", "The remaining notes are on the crystal's structure and ground state.", "A real form can lie above another if it is made at high pressure or temperature. DFT can also misrank two forms, as r²SCAN puts rutile above anatase, and hcp Co above bcc.", "Without spin–orbit coupling, a narrow gap in r²SCAN+rVV10 of a compound of Sb, Te, Hg or Tl can be too wide as well as too narrow."], "caution": "Some of these results are doubtful; see the notes after them.", "structure": {"cell": {"a": 4.172, "c": 10.81}, "sites": [["Ge", "3a", 0, 0, 0], ["Te", "3a", 0, 0, 0.4677]], "relaxed_in": "r²SCAN+rVV10", "starting_structure": "a calculated one from the Materials Project"}, "values": {"host_band_gap_eV": 0.56, "stable_charges": [1, 0], "further_charges_may_be_stable": true, "transition_levels": [{"charges": "+1/0", "above_valence_band_eV": 0.56, "below_conduction_band_eV": 0.0, "kind": "shallow donor"}]}, "ground_state": {"method": "r²SCAN+rVV10", "program": "our DFT code", "energy_above_hull_meV_per_atom": 24, "magnetic_order": "none"}, "notes_on_the_results": {"notes": ["VASP then relaxed the perfect cell and three of the defect's structures in DD-RSH-CAM, on the same lattice but without dispersion forces. The perfect cell's atoms moved by up to 0.01 Å, which gained 0.01 eV, and the defect's structures were given the same moves beforehand. The valence-band top is the perfect cell's highest level, moved by r²SCAN's step from its k-point to the true top, and the gap of 0.6 eV is DD-RSH-CAM's by our DFT code. These values leave out spin–orbit coupling, which narrows the ground state's gap by 0.08 eV. DD-RSH-CAM's share of exact exchange falls from 100% at short range to 3% at long range, which is the inverse of the crystal's electronic permittivity, and is half way between at 0.4 Å.", "With r²SCAN+rVV10, VASP also relaxed the states that are stable or nearly so in a larger supercell, of 100 atoms whose images lie 14.0 Å apart, and corrected them likewise. That changed their energies by −0.20 eV at +1. DD-RSH-CAM wasn't run in that cell, and its energies at those charges are given the same changes.", "As the Fermi level rises through the gap, the defect's charge goes from +1 to 0. (+1/0) is shallow: no deeper state of its electron was found, and a hydrogen-like model with a calculated band mass of 0.19 free-electron masses binds it by under 0.01 eV. No negative state was found to be stable in the gap (though the crossing (+1/−1) lies only 0.38 eV inside the conduction band).", "Counting from the valence-band top, the study from r²SCAN+rVV10's energies, in HSE06's gap of 0.7 eV, has (+1/0) shallow, under 0.01 eV from the conduction-band bottom by a hydrogen-like model.", "At a charge of +1, it has 6 Te at 3.01 to 3.05 Å, where Ge had 6 Te at 2.81 to 3.24 Å, and lies 0.4 Å off the site.", "In DD-RSH-CAM some of the charge is in a band at a charge of 0, so that state is left out.", "The defect's own relaxation in DD-RSH-CAM gained 0.01 eV at +1 and 0.02 eV at −1.", "The 4f electrons of Er are held in the core, so any band edge, level or trapping that they would bring is left out. At a charge of −1 the extra electrons spread widely from each of the search's usual starting structures that settled in PBEsol, whose conduction band lies too low. So four distorted starting structures were relaxed again at a k-point where that band lies 0.08 eV higher. None gave a settled structure with those electrons localised in the gap. A DX centre isn't ruled out.", "These further numbers aren't settled. A state at a charge of 0 isn't counted, since some of the charge is in a band. If it is counted, then by DD-RSH-CAM's own states, at +1, 0 and −1, (+1/0) lies 0.47 eV inside the conduction band. The energy of so spread an electron depends on the cell. At its one k-point, the perfect crystal's lowest empty level lies 0.41 eV above the conduction-band bottom, and the electron gains up to 0.05 eV by exchange with itself.", "The functionals r²SCAN+rVV10 and DD-RSH-CAM agree that this defect can turn positive (a donor level), and that it is stable at a charge of +1 and 0. A level counts here however deep it is, and needn't dope the crystal. Further charges may be stable in each. The defect has no settled list of charges in HSE06. The one level that can be compared is (+1/0): r²SCAN+rVV10 and DD-RSH-CAM make it shallow by the same hydrogen-like model, and differ by 1% of the gap. Levels that aren't settled in HSE06 are left out of this comparison, and the functionals may differ more on those. These results aren't independent: each hybrid starts from r²SCAN+rVV10's structures and spins and tries no other charge, and r²SCAN+rVV10 takes HSE06's band edges.", "Across a series of dopants on Ge's site in this crystal, r²SCAN+rVV10 and HSE06 agree on the trend of the levels that both give as values. Among 13 dopants, 33 pairs of those levels have the same charges and lie at least 5% of the gap apart in some functional, and both put 33 of these pairs in the same order. That leaves out any level that one of them doesn't settle, on which they may agree less. On whether a dopant can turn positive, negative, both or neither anywhere in the gap, they agree for 17 of the 21 whose stable charges both give. DD-RSH-CAM has too few of those levels to be compared.", "The remaining notes are on the crystal's structure and ground state.", "The crystal lies 24 meV per atom above another structure of this formula, one from Alexandria in space group R-3m, whose strongest bonds, judged by their lengths, form layers."]}, "run_times": {"this_property": ["Our DFT code, r²SCAN DFPT permittivity and Born charges with their ground state (2 atoms, 9×9×9 k-mesh, 18×18×18 k-mesh for the density and further k-points of its own for the field's response): 2.1 min on 4 vCPUs (Intel Xeon 6975P-C).", "Our DFT code, RPA@r²SCAN dielectric matrix at one q-point with its ground state (2 atoms, 2×2×2 k-mesh, 488 empty bands, 150 eV screening cutoff): 3 s on 4 vCPUs (AMD EPYC).", "Our DFT code, DD-RSH-CAM single point (2 atoms, 7×7×7 k-mesh): 14 s on 16 vCPUs (AMD EPYC).", "Our DFT code, DD-RSH-CAM's screened stand-in single point with band energies (2 atoms, 7×7×7 k-mesh, bands at 8 k-points): 44 s on 16 vCPUs (AMD EPYC).", "Our DFT code, r²SCAN single point, 2 runs (2 atoms): 4 s (9×9×9 k-mesh) and 7 s (196 k-points) on 4 vCPUs (Intel Xeon).", "Our DFT code, r²SCAN single point with band energies, 4 runs (2 atoms): from 4 s (432 k-points, bands at 45 k-points) to 12 s (432 k-points, bands at 249 k-points) on 4 vCPUs, summing to 24 s.", "Our DFT code, HSE06 single point with band energies (2 atoms, 7×7×7 k-mesh, bands at 8 k-points): 24 s on 16 vCPUs (AMD EPYC).", "Our DFT code, r²SCAN DFPT Γ-point phonons, permittivity and Born charges with their ground state (2 atoms, 9×9×9 k-mesh, 18×18×18 k-mesh for the density and further k-points of its own for the field's response): 2.0 min on 4 vCPUs (AMD EPYC).", "pydefect, finite-size charge corrections, 15 runs: 2 to 3 s each on 4 vCPUs, summing to 32 s.", "Its runs, timed or not, include those on the perfect crystal, and the semilocal search for the defect's structures."]}}